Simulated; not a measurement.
{"formula": "La(SeO4)Cl", "space_group": "C2/m", "property": "Bader charges", "method": {"name": "r²SCAN, with Bader's analysis of the density", "program": "our DFT code", "known_error": "In our tests on over 100 crystals, our DFT code's and VASP's mean charges of an element differed by 0.01 e in the median, and by about 0.3 e at most, in perchlorates, where our DFT code's match a calculation with all the electrons."}, "notes": ["A Bader charge is not an oxidation state: in a salt it's usually smaller, and in an alloy it also counts how the atoms share the space.", "Our own script averages the atoms' charges, and gives any maximum of the density on a bond between two like atoms of a non-metal or metalloid to those atoms.", "The remaining notes are on the crystal's structure and ground state.", "The gap in r²SCAN is typically 20 to 30% too narrow, by our tests."], "values": {"mean_charges_e": {"La": 2.29, "Se": 3.05, "Cl": -0.72, "O": -1.16}, "mean_basin_volumes_Å3": {"La": 18.7, "Se": 8.2, "Cl": 31.4, "O": 16.6}}, "structure": {"cell": {"a": 10.283, "b": 7.422, "c": 6.891, "beta": 104.22}, "sites": [["La", "4i", 0.2252, 0, 0.1391], ["Se", "4i", 0.3645, 0, 0.7371], ["Cl", "4i", 0.0252, 0, 0.7654], ["O", "4i", 0.2823, 0, 0.5038], ["O", "4i", 0.4749, 0, 0.239], ["O", "8j", 0.1826, 0.3275, 0.1415]], "relaxed_in": "r²SCAN", "starting_structure": "a calculated one from the Alexandria database"}, "ground_state": {"method": "r²SCAN", "program": "our DFT code", "energy_above_hull_meV_per_atom": 0, "magnetic_order": "none"}, "notes_on_the_results": {"notes": ["The basins leave out 2% of the cell, where the density is under 0.001 electrons per bohr³."]}, "run_times": {"this_property": ["Our DFT code, r²SCAN single point with Bader charges (14 atoms, 160 k-points): 20 s on 4 vCPUs (AMD EPYC)."]}}